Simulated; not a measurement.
{"case": "B in place of Si at the interface of CoSi₂(001) on Si(001), with half a plane of Co", "method": "The results below are calculated by density functional theory, and not measured. Each follows the name of its functional. The learned potential PET-MAD relaxed 235 starting structures. From its lowest and displacements of the best, r²SCAN in our DFT code (PAW, 500 eV, Gaussian smearing of 0.1 eV) relaxed 28 to 0.02 eV/Å on a shifted 3×3 k-mesh, and gave the listed sites' values on 6×6. The slab has a dipole correction. Its two ends are held, at the distance that PET-MAD's relaxation or else the clean cell gave, unless r²SCAN's stress across it was over 0.3 GPa and so reset that. HSE06, also in our DFT code, ran on the whole cell at r²SCAN's structures. Its value is its difference from r²SCAN on 4×4, added to r²SCAN's. Taking that on 3×3 instead moves the energies and shifts that are given by up to 0.06 eV. For 4 of HSE06's sites our DFT code warned that a state with a gap or unpaired electrons might lie lower, which wasn't pursued. Band edges are the bulk crystal's in the same functional, placed in the cell by the potential at its atoms. For the lower density, only each region's lowest site, and any undistorted rival of a distorted one, were relaxed again by r²SCAN in a wider cell, with spin where they had it and values on 3×3. The meshes leave a change of under about 0.03 eV between the densities unresolved. A site has spin only where a moment is given. Nothing has spin–orbit coupling.", "check_against_measurements": "This method failed its check against measurements: r²SCAN missed 14 segregation and partition energies at silicides and germanides by 0.46 eV (root mean square), against 0.28 eV for guessing zero, though nearly all of those rest on one study each and about half weren't at equilibrium. Its shifts at the lowest site missed 22 measured changes in the effective barrier, mostly at unknown densities of dopant, by 0.26 eV, against 0.29 eV for guessing no change, and had the right sign for only 11 of the 15 that were 0.1 eV or more. No measurement tested the segregation energy from the semiconductor's interior, which site is lowest, the barriers themselves, or any value in HSE06 or at the lower density.", "numerical_checks": "In 24 cases at contacts, r²SCAN single points in VASP came within 0.08 eV of our DFT code's for one segregation energy each and any shift, and a finer k-mesh moved those by up to 0.04 eV. A longer search found no lower site for that energy but for a form of Se in Si that only a dense sheet can take. A slab thinner by a fifth moved four dopants' energies at one contact by up to 0.07 eV from the semiconductor's interior and 0.13 eV from the metal's.", "limits": "This is one ordered interface at 0 K, with one dopant atom in each cell. It has no steps, dislocations, vacancies, clusters or second phases, which can dominate a real sample, and nothing tests whether so much of the dopant would dissolve.", "interface": "Calculated figures here are r²SCAN's, unless another method is named. CoSi₂ (fluorite type, space group Fm-3m, with a = 5.32 Å before straining) is laid with its (001) face on Si(001), and its [1 0 0] direction along the semiconductor's [1 0 0]. The semiconductor has r²SCAN's own lattice, and the contact is strained to fit it, by +2.4% both along that direction and across it. That leaves it under a mean tension of 3.8 GPa, which a relaxed film lacks. That stress lowers a dopant's energy inside the contact by about 0.12 eV for each 5 Å³ that it adds, and does the opposite for one that shrinks the crystal. The Si ends in a plane of 4 Si, with 2 bonds between those atoms. The next plane has 2 Co, and the one over it 8 Si. The bonds from the semiconductor to the contact, up to 1.2 times the sum of the covalent radii, are 6 Si–Co of 2.31 to 2.32 Å and 4 Si–Si of 2.37 to 2.48 Å. The slab has 30 Å of the semiconductor under 14 Å of the contact. The contact's far face is held on the strained crystal's sites, and is bare. Hydrogen closes every bond of the semiconductor's far face. The learned potential PET-MAD searched over where each crystal ends and how the two lie, with single atoms of Co and Si added or removed, and r²SCAN relaxed 10 of its lowest structures. The lowest of those was taken. Short anneals with that potential then found no lower arrangement of the same atoms. The search may have missed a lower structure, and kept only abrupt ones, so any mixing or further reaction of the two crystals is left out. The structure wasn't compared with a measured one.", "definitions": "The segregation energy is that of the cell with B on the lowest site found at the interface, less that with it on the lowest found in one side's interior, both in place of Si. It is negative where the dopant prefers the interface, which reaches from about 3.8 Å under the boundary to 3.8 Å over it. The boundary is the height at which Si, below, meets CoSi₂. The energies in sites count from that lowest site at the interface. Every cell is neutral and has one dopant, so in an interior too the dopants form a sheet. Its carriers can pass to the other side, 1 to 2 nm away, so that reference isn't a bulk crystal's at a set Fermi level. The shift is the doped cell's barrier for electrons less the clean cell's, from the electrostatic potential at the deep atoms of each side, so that it includes any band bending in the first 1 to 2 nm. The barrier for holes changes by as much the other way. A barrier lies between the Fermi level and a band edge of bulk Si, and is negative where the Fermi level is in that band. B was also tried in place of Co or as an interstitial, with DFT only where the potential put that near the lowest. Sites that replace different atoms are compared at the chemical potentials that the crystals Si and CoSi₂ set.", "warnings": ["In r²SCAN the fit leaves CoSi₂ under a mean tension of 3.8 GPa, which can move a misfitting dopant's energy there by tenths of an eV from a relaxed film's.", "Some of these results are doubtful; see the notes after them."], "dopant_density_in_1e14_per_cm2": 1.69, "segregation_energy_eV": {"from the interior of Si": {"r2SCAN": -0.25, "HSE06": -0.38}, "from the interior of CoSi₂": {"r2SCAN": -1.23, "HSE06": -1.13}}, "electron_barrier_shift_eV": {"r2SCAN": 0.21, "HSE06": 0.35}, "lowest_site_at_the_interface": {"relaxed_in": "r2SCAN", "place": "the second atomic layer of Si", "sort": "in place of Si", "height_over_the_boundary_A": -1.8, "neighbours": "4 Si at 2.08 to 2.10 Å", "replaces_atom": 87}, "partition_energy_eV": {"inside CoSi₂ less inside Si": {"r2SCAN": 0.98, "HSE06": 0.75}}, "barriers_eV": {"r2SCAN": {"clean": {"for electrons": 0.59, "for holes": 0.19}, "doped": {"for electrons": 0.8, "for holes": -0.02}}, "HSE06": {"clean": {"for electrons": 0.81, "for holes": 0.35}, "doped": {"for electrons": 1.16, "for holes": 0.0}}}, "at_a_lower_density_in_r2SCAN": {"dopant_density_in_1e14_per_cm2": 0.84, "segregation_energy_eV": {"from the interior of Si": -0.22, "from the interior of CoSi₂": -1.28}, "electron_barrier_shift_eV": 0.14, "neighbours_at_the_interface": "4 Si at 2.07 to 2.08 Å"}, "over_all_sorts_of_site_in_r2SCAN": {"lowest_sort": {"at the interface": "in place of Si", "inside Si": "in place of Si", "inside CoSi₂": "in place of Co"}, "segregation_energy_eV": {"from the interior of Si": -0.25, "from the interior of CoSi₂": 0.32}, "electron_barrier_shift_eV": 0.21}, "sites": [{"relaxed_in": "r2SCAN", "place": "the interior of Si", "sort": "in place of Si", "height_over_the_boundary_A": -14.0, "neighbours": "4 Si at 2.09 Å", "replaces_atom": 45, "counts_as_the_interface": false, "energy_eV": {"r2SCAN": 0.25, "HSE06": 0.38}, "raises_the_upper_ends_levels_against_the_lowers_by_eV": {"r2SCAN": -0.22}}, {"relaxed_in": "r2SCAN", "place": "the seventh atomic layer of Si", "sort": "in place of Si", "height_over_the_boundary_A": -8.6, "neighbours": "4 Si at 2.09 Å", "replaces_atom": 49, "counts_as_the_interface": false, "energy_eV": {"r2SCAN": 0.19}, "raises_the_upper_ends_levels_against_the_lowers_by_eV": {"r2SCAN": -0.19}}, {"relaxed_in": "r2SCAN", "place": "the third atomic layer of Si", "sort": "in place of Si", "height_over_the_boundary_A": -3.2, "neighbours": "4 Si at 2.08 to 2.11 Å", "replaces_atom": 80, "counts_as_the_interface": true, "energy_eV": {"r2SCAN": 0.12, "HSE06": 0.15}, "electron_barrier_shift_eV": {"r2SCAN": 0.21, "HSE06": 0.37}}, {"relaxed_in": "r2SCAN", "place": "the third atomic layer of Si", "sort": "in place of Si", "height_over_the_boundary_A": -3.0, "neighbours": "4 Si at 2.11 Å", "replaces_atom": 86, "counts_as_the_interface": true, "energy_eV": {"r2SCAN": 0.18}, "electron_barrier_shift_eV": {"r2SCAN": 0.21}}, {"relaxed_in": "r2SCAN", "place": "the second atomic layer of Si", "sort": "in place of Si", "height_over_the_boundary_A": -1.8, "neighbours": "4 Si at 2.08 to 2.10 Å", "replaces_atom": 87, "counts_as_the_interface": true, "energy_eV": {"r2SCAN": 0.0, "HSE06": 0.0}, "electron_barrier_shift_eV": {"r2SCAN": 0.21, "HSE06": 0.35}}, {"relaxed_in": "r2SCAN", "place": "the second atomic layer of Si", "sort": "in place of Si", "height_over_the_boundary_A": -1.7, "neighbours": "4 Si at 2.11 to 2.18 Å and 1 Co at 2.18 Å", "replaces_atom": 81, "counts_as_the_interface": true, "energy_eV": {"r2SCAN": 0.21}, "electron_barrier_shift_eV": {"r2SCAN": 0.2}}, {"relaxed_in": "r2SCAN", "place": "the first atomic layer of Si", "sort": "in place of Si", "height_over_the_boundary_A": -0.5, "neighbours": "4 Si at 2.09 to 2.14 Å", "replaces_atom": 82, "counts_as_the_interface": true, "energy_eV": {"r2SCAN": 0.18}, "electron_barrier_shift_eV": {"r2SCAN": 0.18}}, {"relaxed_in": "r2SCAN", "place": "the interior of CoSi₂", "sort": "in place of Co", "height_over_the_boundary_A": 8.3, "neighbours": "8 Si at 2.30 to 2.35 Å", "replaces_atom": 129, "counts_as_the_interface": false, "energy_eV": {"r2SCAN": -0.2}}, {"relaxed_in": "r2SCAN", "place": "the interior of CoSi₂", "sort": "in place of Co", "height_over_the_boundary_A": 8.3, "neighbours": "8 Si at 2.30 to 2.34 Å", "replaces_atom": 132, "counts_as_the_interface": false, "energy_eV": {"r2SCAN": -0.32}}, {"relaxed_in": "r2SCAN", "place": "the interior of CoSi₂", "sort": "in place of Si", "height_over_the_boundary_A": 9.4, "neighbours": "4 Co at 2.01 to 2.31 Å", "replaces_atom": 140, "moved_off_that_site_A": 0.5, "counts_as_the_interface": false, "energy_eV": {"r2SCAN": 1.23, "HSE06": 1.13}}, {"relaxed_in": "r2SCAN", "place": "the interior of CoSi₂", "sort": "in place of Si", "height_over_the_boundary_A": 9.8, "neighbours": "4 Co at 2.02 to 2.27 Å", "replaces_atom": 140, "moved_off_that_site_A": 0.5, "counts_as_the_interface": false, "energy_eV": {"r2SCAN": 1.35}}], "change_in_an_electrons_potential_energy": {"about": "In r²SCAN, with the dopant on that lowest site: the median over the other atoms in slices of 4 Å, against the deep atoms of Si.", "height_over_the_boundary_A": [-30, -26, -22, -18, -14, -10, -6, -2, 2, 6, 10, 13], "eV": [0.0, 0.0, 0.0, 0.01, 0.02, 0.05, 0.12, 0.01, -0.17, -0.2, -0.21, -0.21]}, "structures": {"about": "Cartesian positions in Å, both relaxed in r²SCAN. The doped one has the lowest site at the interface, and began from PET-MAD's relaxed structure. Atoms count from 1.", "cell": [[7.6993, 0.0, 0.0], [0.0, 7.6993, 0.0], [0.0, 0.0, 59.4562]], "boundary_z": 38.17, "held_atoms": [1, 2, 9, 10, 17, 18, 25, 26, 33, 34, 35, 36, 37, 38, 39, 40, 144, 145, 146, 152, 153, 154, 160, 161, 162, 168, 169, 170], "clean": ["Si 3.557 3.856 7.873", "Si 3.905 5.781 9.158", "Si 5.825 1.931 10.518", "Si 5.788 3.856 11.878", "Si 0.014 0.006 13.238", "Si 0.016 1.931 14.600", "Si 1.941 5.781 15.961", "Si 1.941 0.007 17.323", "Si 3.557 0.006 7.874", "Si 3.905 1.931 9.159", "Si 5.825 5.781 10.518", "Si 5.788 0.006 11.878", "Si 0.014 3.856 13.239", "Si 0.016 5.781 14.600", "Si 1.941 1.931 15.961", "Si 1.941 3.856 17.321", "Si 7.406 3.856 7.874", "Si 0.055 5.781 9.159", "Si 1.976 1.931 10.518", "Si 1.939 3.856 11.878", "Si 3.863 0.007 13.238", "Si 3.866 1.931 14.600", "Si 5.791 5.781 15.961", "Si 5.790 0.007 17.323", "Si 7.406 0.007 7.874", "Si 0.055 1.931 9.159", "Si 1.976 5.781 10.518", "Si 1.939 0.006 11.878", "Si 3.863 3.856 13.239", "Si 3.866 5.781 14.600", "Si 5.791 1.931 15.961", "Si 5.790 3.856 17.321", "H 2.083 3.855 7.671", "H 4.123 3.855 6.500", "H 2.083 0.006 7.673", "H 4.122 0.007 6.500", "H 0.273 3.855 6.500", "H 5.933 3.857 7.672", "H 5.933 0.007 7.671", "H 0.273 0.007 6.500", "Si 3.866 3.856 18.682", "Si 3.866 5.780 20.045", "Si 5.790 1.933 21.406", "Si 5.790 3.856 22.771", "Si 0.016 0.007 24.124", "Si 0.016 1.927 25.491", "Si 1.940 5.788 26.851", "Si 1.940 0.006 28.226", "Si 3.865 3.859 29.555", "Si 3.866 0.007 18.684", "Si 3.866 1.933 20.045", "Si 5.790 5.780 21.406", "Si 5.790 0.007 22.764", "Si 0.016 3.856 24.133", "Si 0.016 5.786 25.489", "Si 1.940 1.925 26.853", "Si 1.940 3.858 28.199", "Si 3.865 0.006 29.593", "Si 0.016 3.856 18.682", "Si 0.016 5.780 20.045", "Si 1.941 1.933 21.406", "Si 1.941 3.856 22.771", "Si 3.865 0.007 24.124", "Si 3.865 1.927 25.491", "Si 5.790 5.788 26.851", "Si 5.790 0.006 28.226", "Si 0.016 3.859 29.555", "Si 0.016 0.007 18.684", "Si 0.016 1.933 20.045", "Si 1.941 5.780 21.406", "Si 1.941 0.007 22.764", "Si 3.865 3.856 24.133", "Si 3.865 5.786 25.490", "Si 5.790 1.925 26.853", "Si 5.790 3.858 28.199", "Si 0.016 0.006 29.593", "Si 3.865 5.761 30.938", "Si 5.790 1.959 32.291", "Si 5.790 3.851 33.711", "Si 0.015 0.000 34.945", "Si 0.015 1.873 36.401", "Si 1.940 6.361 37.618", "Si 3.865 1.953 30.931", "Si 5.790 5.756 32.300", "Si 5.790 0.013 33.601", "Si 0.015 3.849 35.095", "Si 0.015 5.826 36.381", "Si 1.940 1.075 37.645", "Si 0.016 5.761 30.938", "Si 1.940 1.958 32.291", "Si 1.940 3.851 33.711", "Si 3.865 0.000 34.945", "Si 3.865 1.873 36.401", "Si 5.790 6.361 37.619", "Si 0.016 1.953 30.932", "Si 1.940 5.756 32.300", "Si 1.940 0.013 33.601", "Si 3.865 3.849 35.095", "Si 3.865 5.827 36.380", "Si 5.790 1.075 37.645", "Si 5.792 5.860 39.940", "Si 3.865 7.671 40.126", "Co 1.940 3.902 41.132", "Si 3.865 3.863 42.520", "Si 1.940 5.732 42.592", "Co 0.015 1.969 43.853", "Co 3.865 1.752 38.726", "Si 5.790 1.854 39.991", "Si 3.865 3.625 39.972", "Co 1.940 7.674 41.364", "Si 3.865 0.022 42.622", "Si 1.940 1.966 42.557", "Co 0.015 5.757 43.863", "Si 1.939 5.860 39.940", "Si 0.015 7.670 40.125", "Co 5.790 3.902 41.132", "Si 0.015 3.862 42.520", "Si 5.789 5.732 42.592", "Co 3.865 1.969 43.853", "Co 0.015 1.753 38.726", "Si 1.940 1.854 39.990", "Si 0.015 3.625 39.971", "Co 5.790 7.674 41.364", "Si 0.015 0.023 42.622", "Si 5.790 1.966 42.557", "Co 3.865 5.757 43.863", "Si 1.940 1.945 45.166", "Si 0.015 3.859 45.186", "Co 5.790 0.016 46.464", "Si 1.940 5.786 45.166", "Si 0.015 0.015 45.166", "Co 5.790 3.866 46.477", "Si 5.790 1.945 45.166", "Si 3.865 3.859 45.186", "Co 1.940 0.016 46.464", "Si 5.790 5.786 45.166", "Si 3.865 0.015 45.166", "Co 1.940 3.866 46.477", "Si 0.015 0.023 47.770", "Si 5.790 1.938 47.780", "Co 3.865 5.795 49.073", "Si 5.789 5.793 50.374", "Si 3.865 0.018 50.376", "Co 1.940 3.868 51.663", "Si 3.865 3.868 52.956", "Si 1.940 5.793 52.956", "Si 0.015 3.866 47.774", "Si 5.790 5.790 47.776", "Co 3.865 1.942 49.078", "Si 5.789 1.942 50.372", "Si 3.865 3.868 50.377", "Co 1.940 0.018 51.663", "Si 3.865 0.019 52.956", "Si 1.940 1.943 52.956", "Si 3.865 0.023 47.770", "Si 1.940 1.938 47.780", "Co 0.015 5.795 49.073", "Si 1.940 5.793 50.374", "Si 0.015 0.018 50.376", "Co 5.789 3.868 51.663", "Si 0.015 3.868 52.956", "Si 5.790 5.793 52.956", "Si 3.865 3.866 47.774", "Si 1.940 5.790 47.775", "Co 0.015 1.942 49.078", "Si 1.940 1.942 50.372", "Si 0.015 3.868 50.377", "Co 5.789 0.018 51.663", "Si 0.015 0.019 52.956", "Si 5.790 1.943 52.956"], "doped": ["Si 3.557 3.856 8.004", "Si 3.905 5.781 9.289", "Si 5.825 1.934 10.649", "Si 5.788 3.859 12.010", "Si 0.013 0.011 13.371", "Si 0.016 1.937 14.733", "Si 1.940 5.788 16.095", "Si 1.940 0.015 17.458", "Si 3.557 0.006 8.004", "Si 3.905 1.931 9.289", "Si 5.825 5.783 10.649", "Si 5.788 0.009 12.010", "Si 0.013 3.861 13.372", "Si 0.015 5.787 14.734", "Si 1.940 1.938 16.095", "Si 1.940 3.864 17.457", "Si 7.406 3.856 8.004", "Si 0.055 5.781 9.289", "Si 1.976 1.934 10.649", "Si 1.938 3.859 12.010", "Si 3.863 0.011 13.371", "Si 3.865 1.936 14.733", "Si 5.790 5.789 16.095", "Si 5.789 0.015 17.458", "Si 7.406 0.007 8.004", "Si 0.055 1.931 9.289", "Si 1.976 5.783 10.649", "Si 1.938 0.009 12.010", "Si 3.863 3.861 13.371", "Si 3.865 5.787 14.733", "Si 5.790 1.938 16.095", "Si 5.789 3.864 17.456", "H 2.083 3.855 7.802", "H 4.123 3.855 6.630", "H 2.083 0.006 7.803", "H 4.122 0.007 6.631", "H 0.273 3.855 6.631", "H 5.933 3.857 7.802", "H 5.933 0.007 7.801", "H 0.273 0.007 6.631", "Si 3.865 3.865 18.819", "Si 3.864 5.790 20.181", "Si 5.790 1.945 21.545", "Si 5.790 3.870 22.909", "Si 0.015 0.019 24.266", "Si 0.014 1.942 25.628", "Si 1.945 5.806 26.998", "Si 1.945 0.031 28.369", "Si 3.864 3.865 29.709", "Si 3.864 0.017 18.821", "Si 3.864 1.943 20.184", "Si 5.790 5.792 21.542", "Si 5.790 0.018 22.903", "Si 0.014 3.874 24.275", "Si 0.014 5.802 25.640", "Si 1.941 1.942 26.987", "Si 1.946 3.869 28.339", "Si 3.864 0.044 29.749", "Si 0.015 3.866 18.818", "Si 0.015 5.790 20.180", "Si 1.938 1.945 21.545", "Si 1.938 3.870 22.909", "Si 3.864 0.020 24.260", "Si 3.864 1.942 25.624", "Si 5.783 5.806 26.998", "Si 5.783 0.031 28.369", "Si 0.015 3.872 29.683", "Si 0.015 0.017 18.820", "Si 0.015 1.943 20.181", "Si 1.939 5.791 21.542", "Si 1.938 0.018 22.902", "Si 3.864 3.872 24.270", "Si 3.864 5.801 25.628", "Si 5.787 1.942 26.986", "Si 5.783 3.869 28.339", "Si 0.015 0.028 29.725", "Si 3.865 5.785 31.065", "Si 5.821 1.989 32.465", "Si 5.841 3.905 33.866", "Si 0.016 -0.125 35.162", "Si 0.016 1.960 36.423", "Si 1.743 6.328 37.518", "Si 3.865 1.978 31.125", "Si 5.792 5.774 32.417", "Si 5.834 0.012 33.736", "Si 0.016 4.129 35.335", "B 0.017 5.909 36.438", "Si 1.925 1.059 37.647", "Si 0.015 5.778 31.056", "Si 1.908 1.989 32.465", "Si 1.890 3.906 33.866", "Si 3.866 -0.013 35.011", "Si 3.866 1.887 36.424", "Si 5.989 6.329 37.518", "Si 0.015 1.972 31.067", "Si 1.937 5.774 32.416", "Si 1.897 0.012 33.736", "Si 3.866 3.895 35.169", "Si 3.866 5.844 36.487", "Si 5.806 1.060 37.647", "Si 5.801 5.861 39.888", "Si 3.866 7.633 40.099", "Co 1.941 3.903 41.118", "Si 3.865 3.864 42.506", "Si 1.941 5.722 42.571", "Co 0.015 1.968 43.845", "Co 3.866 1.729 38.736", "Si 5.786 1.847 39.990", "Si 3.865 3.616 39.957", "Co 1.939 7.663 41.359", "Si 3.865 0.020 42.609", "Si 1.942 1.964 42.543", "Co 0.016 5.756 43.855", "Si 1.937 5.861 39.889", "Si 0.016 7.683 40.134", "Co 5.790 3.903 41.118", "Si 0.016 3.863 42.513", "Si 5.789 5.722 42.571", "Co 3.865 1.968 43.843", "Co 0.016 1.752 38.748", "Si 1.946 1.846 39.990", "Si 0.015 3.611 39.979", "Co 5.791 7.663 41.358", "Si 0.015 0.021 42.623", "Si 5.788 1.964 42.543", "Co 3.865 5.756 43.856", "Si 1.941 1.944 45.158", "Si 0.016 3.858 45.180", "Co 5.790 0.016 46.459", "Si 1.941 5.787 45.157", "Si 0.016 0.015 45.164", "Co 5.790 3.867 46.469", "Si 5.789 1.945 45.158", "Si 3.865 3.858 45.177", "Co 1.940 0.016 46.459", "Si 5.789 5.787 45.157", "Si 3.865 0.014 45.159", "Co 1.940 3.866 46.469", "Si 0.015 0.021 47.767", "Si 5.790 1.940 47.774", "Co 3.865 5.794 49.072", "Si 5.790 5.793 50.373", "Si 3.865 0.018 50.372", "Co 1.940 3.868 51.663", "Si 3.865 3.868 52.956", "Si 1.940 5.793 52.956", "Si 0.015 3.865 47.771", "Si 5.789 5.789 47.770", "Co 3.865 1.941 49.075", "Si 5.790 1.941 50.370", "Si 3.865 3.868 50.372", "Co 1.940 0.018 51.663", "Si 3.865 0.019 52.956", "Si 1.940 1.943 52.956", "Si 3.865 0.021 47.766", "Si 1.940 1.940 47.774", "Co 0.015 5.794 49.072", "Si 1.940 5.793 50.373", "Si 0.015 0.018 50.372", "Co 5.789 3.868 51.663", "Si 0.015 3.868 52.956", "Si 5.790 5.793 52.956", "Si 3.865 3.866 47.770", "Si 1.941 5.789 47.770", "Co 0.015 1.941 49.075", "Si 1.940 1.941 50.370", "Si 0.015 3.868 50.373", "Co 5.789 0.018 51.663", "Si 0.015 0.019 52.956", "Si 5.790 1.943 52.956"]}, "notes_on_the_results": {"warnings": ["In r²SCAN the Fermi level of the doped cell lies at or past a band edge of Si. Carriers then limit the shift, which depends on the method's gap and the slab's thickness.", "In HSE06 the Fermi level of the doped cell lies at or past a band edge of Si. Carriers then limit the shift, which depends on the method's gap and the slab's thickness.", "Inside CoSi₂, r²SCAN puts B 1.55 eV lower in place of Co, so the main value from there isn't counted from its lowest site.", "In r²SCAN B lies lower inside CoSi₂ than on any site that was found at the interface."]}, "run_times": ["r²SCAN relaxation in our DFT code, 35 runs (170 to 340 atoms): 166 to 634 s each on 16 vCPUs (AMD EPYC, Intel Xeon).", "search of the dopant's sites with the learned potential PET-MAD (170 atoms): 659 s on 16 vCPUs (AMD EPYC).", "r²SCAN single point in our DFT code, 32 runs (2 to 340 atoms): 3 to 568 s each on 16 vCPUs (AMD EPYC).", "HSE06 single point in our DFT code, 10 runs (170 atoms): 308 to 568 s each on 32 vCPUs (AMD EPYC).", "r²SCAN band edges of a bulk crystal in our DFT code, 2 runs (2 atoms): 5 s each on 16 vCPUs (AMD EPYC).", "HSE06 band edges of a bulk crystal in our DFT code (2 atoms): 7 s on 16 vCPUs (AMD EPYC)."]}